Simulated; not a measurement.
{"formula": "Sr4TlSn3", "space_group": "Pmm2", "property": "Bader charges", "method": {"name": "r²SCAN, with Bader's analysis of the density", "program": "our DFT code", "known_error": "In our tests on over 100 crystals, our DFT code's and VASP's mean charges of an element differed by 0.01 e in the median, and by about 0.3 e at most, in perchlorates, where our DFT code's match a calculation with all the electrons."}, "notes": ["Sites are numbered by element in the order of the structure's list, and are given only where an element's atoms differ by 0.05 e or more.", "A Bader charge is not an oxidation state: in a salt it's usually smaller, and in an alloy it also counts how the atoms share the space.", "Our own script averages the atoms' charges, and gives any maximum of the density on a bond between two like atoms of a non-metal or metalloid to those atoms.", "Electrons between the atoms, as in an electride, count as an atom's unless the density has a maximum there.", "The values leave out spin–orbit coupling."], "structure": {"cell": {"a": 4.634, "b": 5.018, "c": 12.126}, "sites": [["Sr", "1a", 0, 0, 0], ["Sr", "1b", 0, 0.5, 0.4987], ["Sr", "1c", 0.5, 0, 0.2713], ["Sr", "1d", 0.5, 0.5, 0.7684], ["Tl", "1a", 0, 0, 0.7169], ["Sn", "1b", 0, 0.5, 0.2106], ["Sn", "1c", 0.5, 0, 0.5566], ["Sn", "1d", 0.5, 0.5, 0.0573]], "relaxed_in": "r²SCAN", "starting_structure": "a calculated one from the Alexandria database"}, "values": {"mean_charges_e": {"Sr": 1.35, "Tl": -1.3, "Sn": -1.36}, "charges_of_unlike_sites_e": {"Sn1": -1.31, "Sn2": -1.48, "Sn3": -1.3}, "mean_basin_volumes_Å3": {"Sr": 22.8, "Tl": 47.0, "Sn": 47.9}}, "ground_state": {"method": "r²SCAN", "program": "our DFT code", "energy_above_hull_meV_per_atom": 0, "magnetic_order": "none"}, "run_times": {"this_property": ["Our DFT code, r²SCAN single point with Bader charges (8 atoms, 336 k-points): 38 s on 4 vCPUs (Intel Xeon)."]}}